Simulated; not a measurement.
{"series": "A molecule breaks one of a surface atom's bonds (the etchant: H₂O; the proton's relay: H₂O; the atom's end groups: Cl; the atom's bonds to the solid: 3; the kind of bond: an end group's)", "what_changes": "the surface and its site", "about": "These values are gathered from the members' own records, and the series may have further members that aren't given here. A pair of members is compared in the methods that have both. The methods disagree on it if two put it in opposite orders, each by more than any stated margin, and it's otherwise too close to tell if one is within that margin. Signs are counted likewise. A percentage is null where the mean size is within the margin. Agreement between methods doesn't show that they're right.", "quantities": [{"quantity": "the barrier from the lowest earlier minimum on the surface to the saddle, in eV", "methods_and_checks": ["Plane-wave PAW DFT on slabs in VASP 6.6.1, with no zero-point terms. A learned potential proposed the structures, r²SCAN+rVV10 converged them, and any other method is a single point on those. Where 17 saddles from the same search were set against experiments, mostly for small molecules on silicon and metals, r²SCAN+rVV10's energy from the gas was off by 0.38 eV on average (70% of their mean size), and too low in 16. Against seven measured activation energies of eliminations from silanes, halodisilanes and germanes in the gas, r²SCAN+rVV10 with zero-point terms was off by 0.18 eV on average (8%), and missed our mark on the changes between like reactions (0.28 eV off, or about 100% of their mean size). On those molecules ωB97M-V (7%) and CCSD(T) (5%) met our marks. The highest step of one atom's removal didn't predict the measured activation energies of eight whole etches of Si and SiO₂, and missed our mark. Three of those, all by halogens or their atoms, had a stage for which no path to a stable product was found, and the other five were off by 0.8 eV on average (about 80%). These checks, and any counts of repeated searches, are from calculations in our DFT code, another code. The quickest 26 of 28 steps that were searched afresh in both codes had the same sort of outcome, though in one a search found only a part of the path. Their r²SCAN+rVV10 barriers and other energies differed by a mean 0.018 eV (under 2%), and by at most 0.05 eV but for two reaction energies (0.13 and 0.28 eV), whose searches probably found different products. The other 2 weren't compared. RPBE has no dispersion term, so can put a state that dispersion binds, as it does a large adsorbed molecule, far too high. The methods' agreement is therefore also counted without it. A value “on a cluster” is a hybrid's on the slab, corrected to the named method on a cluster that is cut from it, and so isn't independent of that hybrid's."], "members": [{"member": "Ge(100)-(2×1), with one Cl on each dimer atom; site 1; (*Ge)₂(*GeCl)GeCl; bond to Cl", "note": "Its own record lists a doubt. Its saddle is very loose, or another motion's.", "r²SCAN+rVV10": 0.93, "CCSD(T) on a cluster": 1.02, "HSE06-D3(BJ)": 0.95, "rev-vdW-DF2": 0.91, "RPBE": 0.59, "ωB97M-V on a cluster": 1.06}, {"member": "Ge(111), with one Cl on each top Ge atom; site 1; (*Ge)₃GeCl; bond to Cl", "r²SCAN+rVV10": 0.63, "HSE06-D3(BJ)": 0.81, "rev-vdW-DF2": 0.58, "RPBE": 1.34, "ωB97M-V on a cluster": 0.87}, {"member": "Si(100)-(2×1), with one Cl on each dimer atom; site 1; (*Si)₂(*SiCl)SiCl; bond to Cl", "r²SCAN+rVV10": 0.16, "CCSD(T) on a cluster": 0.38, "HSE06-D3(BJ)": 0.29, "rev-vdW-DF2": 0.26, "RPBE": 0.5, "ωB97M-V on a cluster": 0.36}], "agreement": {"margin": 0.03, "all methods but CCSD(T) on a cluster and RPBE and ωB97M-V on a cluster": {"on_each_member's_sign": {"agree": 3, "disagree": 0}, "on_each_pair's_order": {"agree": 3, "disagree": 0}}, "all methods": {"on_each_member's_sign": {"agree": 3, "disagree": 0}, "on_each_pair's_order": {"agree": 2, "disagree": 1}}, "HSE06-D3(BJ) against r²SCAN+rVV10": {"on_each_member's_sign": {"agree": 3, "disagree": 0}, "on_each_pair's_order": {"agree": 3, "disagree": 0}, "mean_difference": 0.11, "mean_absolute_difference_as_percent_of_the_mean_size": 19.2, "mean_absolute_difference_in_changes_between_members_as_percent_of_their_mean_size": 20.8}, "rev-vdW-DF2 against r²SCAN+rVV10": {"on_each_member's_sign": {"agree": 3, "disagree": 0}, "on_each_pair's_order": {"agree": 3, "disagree": 0}, "mean_difference": 0.01, "mean_absolute_difference_as_percent_of_the_mean_size": 9.9, "mean_absolute_difference_in_changes_between_members_as_percent_of_their_mean_size": 19.5}, "RPBE against r²SCAN+rVV10": {"on_each_member's_sign": {"agree": 3, "disagree": 0}, "on_each_pair's_order": {"agree": 2, "disagree": 1}, "mean_difference": 0.237, "mean_absolute_difference_as_percent_of_the_mean_size": 80.8, "mean_absolute_difference_in_changes_between_members_as_percent_of_their_mean_size": 136.4}, "ωB97M-V on a cluster against r²SCAN+rVV10": {"on_each_member's_sign": {"agree": 3, "disagree": 0}, "on_each_pair's_order": {"agree": 3, "disagree": 0}, "mean_difference": 0.19, "mean_absolute_difference_as_percent_of_the_mean_size": 33.1, "mean_absolute_difference_in_changes_between_members_as_percent_of_their_mean_size": 14.3}, "CCSD(T) on a cluster against r²SCAN+rVV10": {"on_each_member's_sign": {"agree": 2, "disagree": 0}, "on_each_pair's_order": {"agree": 1, "disagree": 0}, "mean_difference": 0.155, "mean_absolute_difference_as_percent_of_the_mean_size": 28.4, "mean_absolute_difference_in_changes_between_members_as_percent_of_their_mean_size": 16.9}}}, {"quantity": "the largest rise on the whole way from the reactants to the products, any desorption included, in eV", "methods_and_checks": ["Plane-wave PAW DFT on slabs in VASP 6.6.1, with no zero-point terms. A learned potential proposed the structures, r²SCAN+rVV10 converged them, and any other method is a single point on those. Where 17 saddles from the same search were set against experiments, mostly for small molecules on silicon and metals, r²SCAN+rVV10's energy from the gas was off by 0.38 eV on average (70% of their mean size), and too low in 16. Against seven measured activation energies of eliminations from silanes, halodisilanes and germanes in the gas, r²SCAN+rVV10 with zero-point terms was off by 0.18 eV on average (8%), and missed our mark on the changes between like reactions (0.28 eV off, or about 100% of their mean size). On those molecules ωB97M-V (7%) and CCSD(T) (5%) met our marks. The highest step of one atom's removal didn't predict the measured activation energies of eight whole etches of Si and SiO₂, and missed our mark. Three of those, all by halogens or their atoms, had a stage for which no path to a stable product was found, and the other five were off by 0.8 eV on average (about 80%). These checks, and any counts of repeated searches, are from calculations in our DFT code, another code. The quickest 26 of 28 steps that were searched afresh in both codes had the same sort of outcome, though in one a search found only a part of the path. Their r²SCAN+rVV10 barriers and other energies differed by a mean 0.018 eV (under 2%), and by at most 0.05 eV but for two reaction energies (0.13 and 0.28 eV), whose searches probably found different products. The other 2 weren't compared. RPBE has no dispersion term, so can put a state that dispersion binds, as it does a large adsorbed molecule, far too high. The methods' agreement is therefore also counted without it. A value “on a cluster” is a hybrid's on the slab, corrected to the named method on a cluster that is cut from it, and so isn't independent of that hybrid's."], "members": [{"member": "Ge(100)-(2×1), with one Cl on each dimer atom; site 1; (*Ge)₂(*GeCl)GeCl; bond to Cl", "note": "Its own record lists a doubt. It includes the relay's own desorption.", "r²SCAN+rVV10": 1.65, "CCSD(T) on a cluster": 1.45, "HSE06-D3(BJ)": 1.56, "rev-vdW-DF2": 1.52, "RPBE": 0.79, "ωB97M-V on a cluster": 1.55}, {"member": "Ge(111), with one Cl on each top Ge atom; site 1; (*Ge)₃GeCl; bond to Cl", "note": "It includes the relay's own desorption. ", "r²SCAN+rVV10": 1.02, "HSE06-D3(BJ)": 1.06, "rev-vdW-DF2": 0.96, "RPBE": 1.34, "ωB97M-V on a cluster": 0.98}, {"member": "Si(100)-(2×1), with one Cl on each dimer atom; site 1; (*Si)₂(*SiCl)SiCl; bond to Cl", "note": "It includes the relay's own desorption.", "r²SCAN+rVV10": 0.85, "CCSD(T) on a cluster": 0.62, "HSE06-D3(BJ)": 0.76, "rev-vdW-DF2": 0.77, "RPBE": 0.87, "ωB97M-V on a cluster": 0.66}], "agreement": {"margin": 0.03, "all methods but CCSD(T) on a cluster and RPBE and ωB97M-V on a cluster": {"on_each_member's_sign": {"agree": 3, "disagree": 0}, "on_each_pair's_order": {"agree": 3, "disagree": 0}}, "all methods": {"on_each_member's_sign": {"agree": 3, "disagree": 0}, "on_each_pair's_order": {"agree": 1, "disagree": 2}}, "HSE06-D3(BJ) against r²SCAN+rVV10": {"on_each_member's_sign": {"agree": 3, "disagree": 0}, "on_each_pair's_order": {"agree": 3, "disagree": 0}, "mean_difference": -0.0467, "mean_absolute_difference_as_percent_of_the_mean_size": 6.2, "mean_absolute_difference_in_changes_between_members_as_percent_of_their_mean_size": 16.3}, "rev-vdW-DF2 against r²SCAN+rVV10": {"on_each_member's_sign": {"agree": 3, "disagree": 0}, "on_each_pair's_order": {"agree": 3, "disagree": 0}, "mean_difference": -0.09, "mean_absolute_difference_as_percent_of_the_mean_size": 7.7, "mean_absolute_difference_in_changes_between_members_as_percent_of_their_mean_size": 8.7}, "RPBE against r²SCAN+rVV10": {"on_each_member's_sign": {"agree": 3, "disagree": 0}, "on_each_pair's_order": {"agree": 1, "disagree": 2}, "mean_difference": -0.173, "mean_absolute_difference_as_percent_of_the_mean_size": 34.1, "mean_absolute_difference_in_changes_between_members_as_percent_of_their_mean_size": 147.5}, "ωB97M-V on a cluster against r²SCAN+rVV10": {"on_each_member's_sign": {"agree": 3, "disagree": 0}, "on_each_pair's_order": {"agree": 3, "disagree": 0}, "mean_difference": -0.11, "mean_absolute_difference_as_percent_of_the_mean_size": 9.4, "mean_absolute_difference_in_changes_between_members_as_percent_of_their_mean_size": 18.7}, "CCSD(T) on a cluster against r²SCAN+rVV10": {"on_each_member's_sign": {"agree": 2, "disagree": 0}, "on_each_pair's_order": {"agree": 1, "disagree": 0}, "mean_difference": -0.215, "mean_absolute_difference_as_percent_of_the_mean_size": 17.2, "mean_absolute_difference_in_changes_between_members_as_percent_of_their_mean_size": 3.8}}}, {"quantity": "the saddle's energy from the gas, in eV", "methods_and_checks": ["Plane-wave PAW DFT on slabs in VASP 6.6.1, with no zero-point terms. A learned potential proposed the structures, r²SCAN+rVV10 converged them, and any other method is a single point on those. Where 17 saddles from the same search were set against experiments, mostly for small molecules on silicon and metals, r²SCAN+rVV10's energy from the gas was off by 0.38 eV on average (70% of their mean size), and too low in 16. Against seven measured activation energies of eliminations from silanes, halodisilanes and germanes in the gas, r²SCAN+rVV10 with zero-point terms was off by 0.18 eV on average (8%), and missed our mark on the changes between like reactions (0.28 eV off, or about 100% of their mean size). On those molecules ωB97M-V (7%) and CCSD(T) (5%) met our marks. The highest step of one atom's removal didn't predict the measured activation energies of eight whole etches of Si and SiO₂, and missed our mark. Three of those, all by halogens or their atoms, had a stage for which no path to a stable product was found, and the other five were off by 0.8 eV on average (about 80%). These checks, and any counts of repeated searches, are from calculations in our DFT code, another code. The quickest 26 of 28 steps that were searched afresh in both codes had the same sort of outcome, though in one a search found only a part of the path. Their r²SCAN+rVV10 barriers and other energies differed by a mean 0.018 eV (under 2%), and by at most 0.05 eV but for two reaction energies (0.13 and 0.28 eV), whose searches probably found different products. The other 2 weren't compared. RPBE has no dispersion term, so can put a state that dispersion binds, as it does a large adsorbed molecule, far too high. The methods' agreement is therefore also counted without it. A value “on a cluster” is a hybrid's on the slab, corrected to the named method on a cluster that is cut from it, and so isn't independent of that hybrid's."], "members": [{"member": "Ge(100)-(2×1), with one Cl on each dimer atom; site 1; (*Ge)₂(*GeCl)GeCl; bond to Cl", "note": "Its own record lists a doubt. Its saddle is very loose, or another motion's.", "r²SCAN+rVV10": -0.19, "CCSD(T) on a cluster": 0.12, "HSE06-D3(BJ)": 0.03, "rev-vdW-DF2": -0.08, "RPBE": 0.79, "ωB97M-V on a cluster": 0.08}, {"member": "Ge(111), with one Cl on each top Ge atom; site 1; (*Ge)₃GeCl; bond to Cl", "r²SCAN+rVV10": 0.13, "HSE06-D3(BJ)": 0.37, "rev-vdW-DF2": 0.15, "RPBE": 1.3, "ωB97M-V on a cluster": 0.45}, {"member": "Si(100)-(2×1), with one Cl on each dimer atom; site 1; (*Si)₂(*SiCl)SiCl; bond to Cl", "r²SCAN+rVV10": -0.4, "CCSD(T) on a cluster": 0.0, "HSE06-D3(BJ)": -0.14, "rev-vdW-DF2": -0.26, "RPBE": 0.87, "ωB97M-V on a cluster": -0.08}], "agreement": {"margin": 0.03, "all methods but CCSD(T) on a cluster and RPBE and ωB97M-V on a cluster": {"on_each_member's_sign": {"agree": 2, "disagree": 0, "too_close_to_tell": 1}, "on_each_pair's_order": {"agree": 3, "disagree": 0}}, "all methods": {"on_each_member's_sign": {"agree": 1, "disagree": 2}, "on_each_pair's_order": {"agree": 2, "disagree": 1}}, "HSE06-D3(BJ) against r²SCAN+rVV10": {"on_each_member's_sign": {"agree": 2, "disagree": 0, "too_close_to_tell": 1}, "on_each_pair's_order": {"agree": 3, "disagree": 0}, "mean_difference": 0.24, "mean_absolute_difference_as_percent_of_the_mean_size": 100.0, "mean_absolute_difference_in_changes_between_members_as_percent_of_their_mean_size": 7.5}, "rev-vdW-DF2 against r²SCAN+rVV10": {"on_each_member's_sign": {"agree": 3, "disagree": 0}, "on_each_pair's_order": {"agree": 3, "disagree": 0}, "mean_difference": 0.09, "mean_absolute_difference_as_percent_of_the_mean_size": 37.5, "mean_absolute_difference_in_changes_between_members_as_percent_of_their_mean_size": 22.6}, "RPBE against r²SCAN+rVV10": {"on_each_member's_sign": {"agree": 1, "disagree": 2}, "on_each_pair's_order": {"agree": 2, "disagree": 1}, "mean_difference": 1.14, "mean_absolute_difference_as_percent_of_the_mean_size": 475.0, "mean_absolute_difference_in_changes_between_members_as_percent_of_their_mean_size": 54.7}, "ωB97M-V on a cluster against r²SCAN+rVV10": {"on_each_member's_sign": {"agree": 2, "disagree": 1}, "on_each_pair's_order": {"agree": 3, "disagree": 0}, "mean_difference": 0.303, "mean_absolute_difference_as_percent_of_the_mean_size": 126.4, "mean_absolute_difference_in_changes_between_members_as_percent_of_their_mean_size": 9.4}, "CCSD(T) on a cluster against r²SCAN+rVV10": {"on_each_member's_sign": {"agree": 0, "disagree": 1, "too_close_to_tell": 1}, "on_each_pair's_order": {"agree": 1, "disagree": 0}, "mean_difference": 0.355, "mean_absolute_difference_as_percent_of_the_mean_size": 120.3, "mean_absolute_difference_in_changes_between_members_as_percent_of_their_mean_size": 42.9}}}, {"quantity": "the adsorption energy, in eV", "methods_and_checks": ["Plane-wave PAW DFT on slabs in VASP 6.6.1, with no zero-point terms. A learned potential proposed the structures, r²SCAN+rVV10 converged them, and any other method is a single point on those. Where 17 saddles from the same search were set against experiments, mostly for small molecules on silicon and metals, r²SCAN+rVV10's energy from the gas was off by 0.38 eV on average (70% of their mean size), and too low in 16. Against seven measured activation energies of eliminations from silanes, halodisilanes and germanes in the gas, r²SCAN+rVV10 with zero-point terms was off by 0.18 eV on average (8%), and missed our mark on the changes between like reactions (0.28 eV off, or about 100% of their mean size). On those molecules ωB97M-V (7%) and CCSD(T) (5%) met our marks. The highest step of one atom's removal didn't predict the measured activation energies of eight whole etches of Si and SiO₂, and missed our mark. Three of those, all by halogens or their atoms, had a stage for which no path to a stable product was found, and the other five were off by 0.8 eV on average (about 80%). These checks, and any counts of repeated searches, are from calculations in our DFT code, another code. The quickest 26 of 28 steps that were searched afresh in both codes had the same sort of outcome, though in one a search found only a part of the path. Their r²SCAN+rVV10 barriers and other energies differed by a mean 0.018 eV (under 2%), and by at most 0.05 eV but for two reaction energies (0.13 and 0.28 eV), whose searches probably found different products. The other 2 weren't compared. RPBE has no dispersion term, so can put a state that dispersion binds, as it does a large adsorbed molecule, far too high. The methods' agreement is therefore also counted without it. A value “on a cluster” is a hybrid's on the slab, corrected to the named method on a cluster that is cut from it, and so isn't independent of that hybrid's."], "members": [{"member": "Ge(100)-(2×1), with one Cl on each dimer atom; site 1; (*Ge)₂(*GeCl)GeCl; bond to Cl", "note": "Its own record lists a doubt.", "r²SCAN+rVV10": -1.12, "CCSD(T) on a cluster": -0.9, "HSE06-D3(BJ)": -0.92, "rev-vdW-DF2": -0.99, "RPBE": 0.2, "ωB97M-V on a cluster": -0.98}, {"member": "Ge(111), with one Cl on each top Ge atom; site 1; (*Ge)₃GeCl; bond to Cl", "r²SCAN+rVV10": -0.5, "HSE06-D3(BJ)": -0.44, "rev-vdW-DF2": -0.43, "RPBE": -0.05, "ωB97M-V on a cluster": -0.42}, {"member": "Si(100)-(2×1), with one Cl on each dimer atom; site 1; (*Si)₂(*SiCl)SiCl; bond to Cl", "r²SCAN+rVV10": -0.56, "CCSD(T) on a cluster": -0.25, "HSE06-D3(BJ)": -0.43, "rev-vdW-DF2": -0.52, "RPBE": 0.65, "ωB97M-V on a cluster": -0.4}], "agreement": {"margin": 0.03, "all methods but CCSD(T) on a cluster and RPBE and ωB97M-V on a cluster": {"on_each_member's_sign": {"agree": 3, "disagree": 0}, "on_each_pair's_order": {"agree": 2, "disagree": 0, "too_close_to_tell": 1}}, "all methods": {"on_each_member's_sign": {"agree": 1, "disagree": 2}, "on_each_pair's_order": {"agree": 1, "disagree": 2}}, "HSE06-D3(BJ) against r²SCAN+rVV10": {"on_each_member's_sign": {"agree": 3, "disagree": 0}, "on_each_pair's_order": {"agree": 2, "disagree": 0, "too_close_to_tell": 1}, "mean_difference": 0.13, "mean_absolute_difference_as_percent_of_the_mean_size": 17.9, "mean_absolute_difference_in_changes_between_members_as_percent_of_their_mean_size": 22.6}, "rev-vdW-DF2 against r²SCAN+rVV10": {"on_each_member's_sign": {"agree": 3, "disagree": 0}, "on_each_pair's_order": {"agree": 3, "disagree": 0}, "mean_difference": 0.08, "mean_absolute_difference_as_percent_of_the_mean_size": 11.0, "mean_absolute_difference_in_changes_between_members_as_percent_of_their_mean_size": 14.5}, "RPBE against r²SCAN+rVV10": {"on_each_member's_sign": {"agree": 1, "disagree": 2}, "on_each_pair's_order": {"agree": 1, "disagree": 2}, "mean_difference": 0.993, "mean_absolute_difference_as_percent_of_the_mean_size": 136.7, "mean_absolute_difference_in_changes_between_members_as_percent_of_their_mean_size": 140.3}, "ωB97M-V on a cluster against r²SCAN+rVV10": {"on_each_member's_sign": {"agree": 3, "disagree": 0}, "on_each_pair's_order": {"agree": 2, "disagree": 0, "too_close_to_tell": 1}, "mean_difference": 0.127, "mean_absolute_difference_as_percent_of_the_mean_size": 17.4, "mean_absolute_difference_in_changes_between_members_as_percent_of_their_mean_size": 12.9}, "CCSD(T) on a cluster against r²SCAN+rVV10": {"on_each_member's_sign": {"agree": 2, "disagree": 0}, "on_each_pair's_order": {"agree": 1, "disagree": 0}, "mean_difference": 0.265, "mean_absolute_difference_as_percent_of_the_mean_size": 31.5, "mean_absolute_difference_in_changes_between_members_as_percent_of_their_mean_size": 16.1}}}, {"quantity": "the reaction energy, in eV", "methods_and_checks": ["Plane-wave PAW DFT on slabs in VASP 6.6.1, with no zero-point terms. A learned potential proposed the structures, r²SCAN+rVV10 converged them, and any other method is a single point on those. Where 17 saddles from the same search were set against experiments, mostly for small molecules on silicon and metals, r²SCAN+rVV10's energy from the gas was off by 0.38 eV on average (70% of their mean size), and too low in 16. Against seven measured activation energies of eliminations from silanes, halodisilanes and germanes in the gas, r²SCAN+rVV10 with zero-point terms was off by 0.18 eV on average (8%), and missed our mark on the changes between like reactions (0.28 eV off, or about 100% of their mean size). On those molecules ωB97M-V (7%) and CCSD(T) (5%) met our marks. The highest step of one atom's removal didn't predict the measured activation energies of eight whole etches of Si and SiO₂, and missed our mark. Three of those, all by halogens or their atoms, had a stage for which no path to a stable product was found, and the other five were off by 0.8 eV on average (about 80%). These checks, and any counts of repeated searches, are from calculations in our DFT code, another code. The quickest 26 of 28 steps that were searched afresh in both codes had the same sort of outcome, though in one a search found only a part of the path. Their r²SCAN+rVV10 barriers and other energies differed by a mean 0.018 eV (under 2%), and by at most 0.05 eV but for two reaction energies (0.13 and 0.28 eV), whose searches probably found different products. The other 2 weren't compared. RPBE has no dispersion term, so can put a state that dispersion binds, as it does a large adsorbed molecule, far too high. The methods' agreement is therefore also counted without it. A value “on a cluster” is a hybrid's on the slab, corrected to the named method on a cluster that is cut from it, and so isn't independent of that hybrid's."], "members": [{"member": "Ge(100)-(2×1), with one Cl on each dimer atom; site 1; (*Ge)₂(*GeCl)GeCl; bond to Cl", "note": "Its own record lists a doubt.", "r²SCAN+rVV10": 0.54, "CCSD(T) on a cluster": 0.55, "HSE06-D3(BJ)": 0.63, "rev-vdW-DF2": 0.53, "RPBE": 0.44, "ωB97M-V on a cluster": 0.57}, {"member": "Ge(111), with one Cl on each top Ge atom; site 1; (*Ge)₃GeCl; bond to Cl", "r²SCAN+rVV10": 0.52, "HSE06-D3(BJ)": 0.62, "rev-vdW-DF2": 0.54, "RPBE": 0.42, "ωB97M-V on a cluster": 0.56}, {"member": "Si(100)-(2×1), with one Cl on each dimer atom; site 1; (*Si)₂(*SiCl)SiCl; bond to Cl", "r²SCAN+rVV10": 0.11, "CCSD(T) on a cluster": 0.14, "HSE06-D3(BJ)": 0.22, "rev-vdW-DF2": 0.15, "RPBE": 0.07, "ωB97M-V on a cluster": 0.16}], "agreement": {"margin": 0.03, "all methods but CCSD(T) on a cluster and RPBE and ωB97M-V on a cluster": {"on_each_member's_sign": {"agree": 3, "disagree": 0}, "on_each_pair's_order": {"agree": 2, "disagree": 0, "too_close_to_tell": 1}}, "all methods": {"on_each_member's_sign": {"agree": 3, "disagree": 0}, "on_each_pair's_order": {"agree": 2, "disagree": 0, "too_close_to_tell": 1}}, "HSE06-D3(BJ) against r²SCAN+rVV10": {"on_each_member's_sign": {"agree": 3, "disagree": 0}, "on_each_pair's_order": {"agree": 2, "disagree": 0, "too_close_to_tell": 1}, "mean_difference": 0.1, "mean_absolute_difference_as_percent_of_the_mean_size": 25.6, "mean_absolute_difference_in_changes_between_members_as_percent_of_their_mean_size": 4.7}, "rev-vdW-DF2 against r²SCAN+rVV10": {"on_each_member's_sign": {"agree": 3, "disagree": 0}, "on_each_pair's_order": {"agree": 2, "disagree": 0, "too_close_to_tell": 1}, "mean_difference": 0.0167, "mean_absolute_difference_as_percent_of_the_mean_size": 6.0, "mean_absolute_difference_in_changes_between_members_as_percent_of_their_mean_size": 11.6}, "RPBE against r²SCAN+rVV10": {"on_each_member's_sign": {"agree": 3, "disagree": 0}, "on_each_pair's_order": {"agree": 2, "disagree": 0, "too_close_to_tell": 1}, "mean_difference": -0.08, "mean_absolute_difference_as_percent_of_the_mean_size": 20.5, "mean_absolute_difference_in_changes_between_members_as_percent_of_their_mean_size": 14.0}, "ωB97M-V on a cluster against r²SCAN+rVV10": {"on_each_member's_sign": {"agree": 3, "disagree": 0}, "on_each_pair's_order": {"agree": 2, "disagree": 0, "too_close_to_tell": 1}, "mean_difference": 0.04, "mean_absolute_difference_as_percent_of_the_mean_size": 10.3, "mean_absolute_difference_in_changes_between_members_as_percent_of_their_mean_size": 4.7}, "CCSD(T) on a cluster against r²SCAN+rVV10": {"on_each_member's_sign": {"agree": 2, "disagree": 0}, "on_each_pair's_order": {"agree": 1, "disagree": 0}, "mean_difference": 0.02, "mean_absolute_difference_as_percent_of_the_mean_size": 6.2, "mean_absolute_difference_in_changes_between_members_as_percent_of_their_mean_size": 4.7}}}]}